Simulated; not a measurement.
{"formula": "Sc5In4Al", "space_group": "P4/mmm", "property": "Bader charges", "method": {"name": "r²SCAN, with Bader's analysis of the density", "program": "our DFT code", "known_error": "In our tests on over 100 crystals, our DFT code's and VASP's mean charges of an element differed by 0.01 e in the median, and by about 0.3 e at most, in perchlorates, where our DFT code's match a calculation with all the electrons."}, "notes": ["A Bader charge is not an oxidation state: in a salt it's usually smaller, and in an alloy it also counts how the atoms share the space.", "Our own script averages the atoms' charges, and gives any maximum of the density on a bond between two like atoms of a non-metal or metalloid to those atoms.", "Electrons between the atoms, as in an electride, count as an atom's unless the density has a maximum there.", "The remaining notes are on the crystal's structure and ground state.", "r²SCAN can give a metal moments that are too large, or that the real one lacks, and can choose the wrong order."], "caution": "The crystal's structure or ground state is in some doubt; see the notes after the results.", "values": {"mean_charges_e": {"Sc": 1.25, "In": -1.23, "Al": -1.37}, "mean_basin_volumes_Å3": {"Sc": 13.6, "In": 30.2, "Al": 27.6}}, "structure": {"cell": {"a": 3.166, "c": 21.619}, "sites": [["Sc", "1a", 0, 0, 0], ["Sc", "2g", 0, 0, 0.2039], ["Sc", "2g", 0, 0, 0.4079], ["In", "2h", 0.5, 0.5, 0.1018], ["In", "2h", 0.5, 0.5, 0.3051], ["Al", "1d", 0.5, 0.5, 0.5]], "relaxed_in": "r²SCAN", "starting_structure": "a calculated one from the Alexandria database"}, "ground_state": {"method": "r²SCAN", "program": "our DFT code", "energy_above_hull_meV_per_atom": 6, "magnetic_order": "antiferromagnetic", "kind_of_order_is_decided_in_this_method": false}, "notes_on_the_results": {"notes": ["The remaining notes are on the crystal's structure and ground state.", "The crystal's relaxation moved far from the starting structure.", "The magnetic order is undecided, since the lowest states are too close to rank with confidence."]}, "run_times": {"this_property": ["Our DFT code, r²SCAN single point with Bader charges (20 atoms, 256 k-points, spin-polarised): 44 s on 16 vCPUs (AMD EPYC)."]}}